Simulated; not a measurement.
{"formula": "La2Ge", "space_group": "P-62m", "property": "plasma frequency and Fermi velocity", "method": {"name": "r²SCAN", "program": "The DFT code and BoltzTraP2 26.3.1", "known_error": "In our tests on 28 metals, its plasma frequencies missed the measured ones by 13% in the median and were mostly too high, most of all in the magnets Fe and FeSn, at 1.7 and 2.6 times the measured."}, "notes": ["BoltzTraP2 interpolated the bands from 80 irreducible k-points. The sums over the Fermi surface are at 300 K, without spin–orbit coupling. The plasma frequency is Drude's, unscreened. All electrons are taken to have one mean free path λ, which isn't calculated. Correlations that make electrons heavier are left out.", "These are the figures of the magnetic order that is given, and can change much with that order.", "The remaining notes are on the crystal's structure and ground state.", "r²SCAN can give a metal moments that are too large, or that the real one lacks, and can choose the wrong order."], "structure": {"cell": {"a": 8.391, "c": 4.546}, "sites": [["La", "3f", 0.41, 0, 0], ["La", "3g", 0.741, 0, 0.5], ["Ge", "1a", 0, 0, 0], ["Ge", "2d", "1/3", "2/3", 0.5]], "relaxed_in": "r²SCAN", "starting_structure": "a calculated one from the Open Quantum Materials Database"}, "values": {"plasma_frequency_eV": 1.8, "rms_fermi_velocity_1e5_m_per_s": 2.31, "resistivity_times_mean_free_path_1e-16_ohm_m2": 38.9, "lowest_plasma_frequency_eV": 1.49, "highest_plasma_frequency_eV": 2.29, "resistivity_times_mean_free_path_along_best_axis_1e-16_ohm_m2": 24.2, "resistivity_times_mean_free_path_along_worst_axis_1e-16_ohm_m2": 56.0, "spin_polarisation_of_current_percent": 66}, "ground_state": {"method": "r²SCAN", "program": "dft", "energy_above_hull_meV_per_atom": 24, "magnetic_order": "ferromagnetic"}, "notes_on_the_results": {"notes": ["The plasma frequency is 1.49 eV in the ab plane and 2.29 along c, with a root mean square of 1.80.", "The resistivity times λ is 56.0 × 10⁻¹⁶ Ω m² in the ab plane and 24.2 along c, with a harmonic mean of 38.9.", "The mean plasma frequency is 1.64 eV for the majority spin and 0.74 eV for the minority spin, which add in squares. In these sums the two spins have 0.65 and 0.06 states per eV and atom, with root-mean-square velocities of 2.20 and 3.26 × 10⁵ m/s. With one relaxation time, the current's spin polarisation is 66%, in favour of the majority spin."]}, "run_times": {"this_property": ["r²SCAN single point with band energies, 3 runs (9 atoms, 432 k-points, spin-polarised): from 39 s (bands at 42 k-points) to 92 s (bands at 320 k-points) on 16 vCPUs (AMD EPYC), summing to 3.0 min.", "BoltzTraP2, band interpolation and Boltzmann transport, 2 runs (9 atoms, 13 bands): 3 s (42 irreducible k-points) and 3 s (80 irreducible k-points) on 4 vCPUs (AMD EPYC).", "Together these used 48 vCPU-minutes."]}}